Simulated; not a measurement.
{"formula": "Zr2TiO6", "space_group": "P4_2/mnm", "property": "Seebeck coefficient against doping and temperature", "of": {"carriers": "holes"}, "method": {"name": "Boltzmann equation at a constant relaxation time, on HSE06's bands with spin–orbit coupling, as our own script fitted them to its levels and r²SCAN's", "program": "The DFT code and BoltzTraP2 26.3.1", "known_error": "In our only tests with gaps over 1 eV in r²SCAN, on three oxides and TiCoSb, whose gaps reach 2.2 eV, it fell short of all 14 measured coefficients, typically by a third. Our checks add no k-points between the lines that a note describes, so a value can occasionally be off by several times what they show, above all where many bands cross near an edge, as in a supercell."}, "notes": ["Each mass is that of one parabolic band with as many holes and the same conductivity or Seebeck coefficient.", "The values without an axis are for grains of all orientations side by side.", "While one sign of carrier conducts, the coefficient depends on how the relaxation time changes with energy, and not on its length. The second set of values has scattering in proportion to the density of states, which in doped crystals missed measurements by more, nearly always falling short, and sometimes had the wrong sign.", "The highest power factor is sought among the dopings of 10¹⁷ to 10²¹ per cm³ that give the coefficient the carriers' own sign, and leave the Fermi level within 0.5 eV of the gap.", "Doping only moves the Fermi level in the static crystal's bands, which is crude at 10²¹ per cm³. Phonon drag and polarons are left out, and whether the crystal can be so doped or so heated isn't calculated.", "The remaining notes are on the crystal's structure and ground state.", "The gap in r²SCAN is typically 20 to 30% too narrow, by our tests."], "values": {"net_doping_per_cm3": [1e+18, 1e+19, 1e+20, 1e+21], "seebeck_coefficient_microvolt_per_K": {"300 K": [577, 379, 190, 56], "600 K": [666, 468, 273, 104], "900 K": [718, 520, 324, 143]}, "seebeck_coefficient_with_scattering_by_density_of_states_microvolt_per_K": {"300 K": [533, 336, 152, 33], "600 K": [619, 421, 228, 66], "900 K": [666, 468, 272, 93]}, "seebeck_coefficient_by_axis_microvolt_per_K": {"a": {"300 K": [576, 378, 189, 55], "600 K": [664, 466, 272, 104], "900 K": [718, 520, 324, 145]}, "c": {"300 K": [null, null, 193, null], "600 K": [668, 470, 275, 104], "900 K": [718, 520, 323, 139]}}, "conductivity_over_relaxation_time_1e18_per_ohm_m_s": {"300 K": [0.015, 0.15, 1.5, 14], "600 K": [0.014, 0.14, 1.4, 14], "900 K": [0.014, 0.14, 1.4, 13]}, "conductivity_over_relaxation_time_by_axis_1e18_per_ohm_m_s": {"a": {"300 K": [0.015, 0.15, 1.5, 15], "600 K": [0.015, 0.15, 1.5, 14], "900 K": [0.014, 0.14, 1.4, 13]}, "c": {"300 K": [null, null, 1.3, 13], "600 K": [0.013, 0.13, 1.3, 13], "900 K": [0.013, 0.13, 1.3, 12]}}, "fermi_level_below_the_valence_band_top_eV": {"300 K": [-0.11, -0.05, 0.02, 0.18], "600 K": [-0.27, -0.15, -0.02, 0.17], "900 K": [-0.46, -0.28, -0.09, 0.15]}, "conductivity_mass_in_electron_masses": {"300 K": [1.9, 1.9, 1.9, 2.0], "600 K": [2.0, 2.0, 2.0, 2.1], "900 K": [2.0, 2.0, 2.1, 2.2]}, "seebeck_mass_in_electron_masses": {"300 K": [1.9, 1.9, 1.9, 1.9], "600 K": [1.9, 1.9, 1.9, 1.9], "900 K": [1.9, 1.9, 1.9, 1.9]}, "highest_power_factor_over_relaxation_time_1e10_W_per_m_K2_s": {"300 K": 5.8, "600 K": 16, "900 K": 27}, "doping_at_that_power_factor_per_cm3": {"300 K": 2e+20, "600 K": 6e+20, "900 K": 1e+21}, "seebeck_coefficient_at_that_power_factor_microvolt_per_K": {"300 K": 130, "600 K": 140, "900 K": 146}, "gap_of_these_bands_eV": 4.19}, "structure": {"cell": {"a": 4.776, "c": 9.473}, "sites": [["Zr", "4e", 0, 0, 0.3327], ["Ti", "2a", 0, 0, 0], ["O", "4f", 0.2951, 0.2951, 0], ["O", "8j", 0.3099, 0.3099, 0.3425]], "relaxed_in": "r²SCAN", "starting_structure": "a calculated one from the Alexandria database"}, "ground_state": {"method": "r²SCAN", "program": "dft", "energy_above_hull_meV_per_atom": 66, "magnetic_order": "none"}, "notes_on_the_results": {"notes": ["The bands are r²SCAN's, corrected by a fit to HSE06's own levels at 36 k-points. Near the edges the fit misses a point that is left out of it by about 5 meV, on average.", "The bands have a gap of 4.19 eV, against a gap of 2.99 eV in r²SCAN with spin–orbit coupling.", "Within 0.3 eV of their top, the valence bands have maxima at Γ (one valley).", "The sums count the calculated bands' states within 1.2 eV of the band edges, with BoltzTraP2's limit on the Fermi function's argument (fd._FD_XMAX) set to 60. For the second set, our script finds the mean squared velocity at each energy in bins of 0.005 meV, on up to eight randomly shifted k-meshes.", "BoltzTraP2 interpolated the bands from 429 k-points that symmetry leaves distinct, and misses further points near the edges by about 1 meV. The crystal's lattice planes lie up to 9.5 Å apart, so each k-point near a band edge was put on a line of 12 across the zone, at right angles to those planes. As a check, the sums were repeated with lines of half as many, and with a Fourier series that is smoother from one line to the next, each time with other random shifts. That changes the given tables of Seebeck coefficients and conductivities by 5% or less, with a coefficient's size taken as at least 86 μV/K and at most 500. Any that it changes by over 5%, or doesn't give, is null, as is an axis's coefficient wherever its conductivity is. So is any mass or power factor that rests on one, or itself changes by over 10%, or whose best doping isn't settled."]}, "run_times": {"this_property": ["r²SCAN+SOC single point with band energies, 7 runs (18 atoms, 75 k-points): from 10 s (bands at 8 k-points) to 26 s (bands at 60 k-points) on 16 vCPUs (AMD EPYC), summing to 1.8 min.", "Gaussian-process model of a hybrid's correction to the bands, 3 runs: 1 to 2 s each on 4 vCPUs (AMD EPYC), summing to 5 s.", "HSE06+SOC single point with band energies, 2 runs (18 atoms, 18 k-points, light settings): 76 s (bands at 12 k-points) and 2.0 min (bands at 18 k-points) on 16 vCPUs (AMD EPYC).", "r²SCAN+SOC single point with band energies, 3 runs (18 atoms, 75 k-points, bands at 87 k-points): 27 to 30 s each on 16 vCPUs (Intel Xeon), summing to 85 s.", "BoltzTraP2, band interpolation and Boltzmann transport, 3 runs (18 atoms, 16 bands): from 22 s (283 irreducible k-points) to 24 s (429 irreducible k-points) on 4 vCPUs (AMD EPYC), summing to 68 s.", "BoltzTraP2, band interpolation and search for valleys (18 atoms, 16 bands, 174 irreducible k-points): 3 s on 4 vCPUs (AMD EPYC).", "Together these used 1.8 vCPU-hours."]}}